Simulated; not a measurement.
{"formula": "Sr3AgF7", "space_group": "Cmcm", "property": "Bader charges", "method": {"name": "r²SCAN, with Bader's analysis of the density", "program": "our DFT code", "known_error": "In our tests on over 100 crystals, our DFT code's and VASP's mean charges of an element differed by 0.01 e in the median, and by about 0.3 e at most, in perchlorates, where our DFT code's match a calculation with all the electrons."}, "notes": ["Sites are numbered by element in the order of the structure's list, and are given only where an element's atoms differ by 0.05 e or more.", "A Bader charge is not an oxidation state: in a salt it's usually smaller, and in an alloy it also counts how the atoms share the space.", "Our own script averages the atoms' charges, and gives any maximum of the density on a bond between two like atoms of a non-metal or metalloid to those atoms.", "The remaining notes are on the crystal's structure and ground state.", "r²SCAN puts Cu's and Ag's filled d levels too high, so such a compound's gap is typically 1 to 2 eV too narrow, and can close."], "values": {"mean_charges_e": {"Ag": 0.74, "Sr": 1.72, "F": -0.84}, "charges_of_unlike_sites_e": {"F1": -0.8, "F2": -0.86, "F3": -0.84}, "mean_basin_volumes_Å3": {"Ag": 22.0, "Sr": 17.1, "F": 15.7}}, "structure": {"cell": {"a": 11.116, "b": 8.228, "c": 8.042}, "sites": [["Ag", "4a", 0, 0, 0], ["Sr", "4b", 0, 0.5, 0], ["Sr", "8g", 0.2187, 0.2055, 0.25], ["F", "4c", 0, 0.1352, 0.25], ["F", "8g", 0.1384, 0.4767, 0.25], ["F", "16h", 0.1303, 0.2472, 0.5336]], "relaxed_in": "r²SCAN", "starting_structure": "a calculated one from the Alexandria database"}, "ground_state": {"method": "r²SCAN", "program": "our DFT code", "energy_above_hull_meV_per_atom": 108, "magnetic_order": "none"}, "run_times": {"this_property": ["Our DFT code, r²SCAN single point with Bader charges (22 atoms, 128 k-points): 15 s on 16 vCPUs (Intel Xeon)."]}}